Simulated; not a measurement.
{"formula": "Pb7Fe7F34", "space_group": "P-1", "property": "magnetic ground state among collinear orders", "method": {"name": "r²SCAN+U (U = 2.5 eV on Fe)", "program": "dft", "known_error": "On oxides and halides with a U in our tests, it told rightly whether a magnet has a net moment or is an antiferromagnet in 158 of 184, missed measured ordered moments by 0.3 μB on average, and gave an order to 10 of 11 that really have none. Its competing phases and elements may have used any of our builds. Put on one zero, their energies agreed within 0.13 meV per atom in nine of ten, but about one magnetic run in fifty ended in another state."}, "notes": ["The moments are spins alone, and a site's is that within a sphere whose radius is about 0.4 of its atom's shortest bond.", "A label such as Fe1 counts that element's sites, in the structure's order.", "The values with spin–orbit coupling rest on a further run, with no atom moved and the spins started along c. All the others leave it out.", "In our tests on five chlorides and bromides, the gap in r²SCAN with a U was up to 1.5 eV too narrow. We have tested no fluoride, whose gap may be several eV too narrow.", "With a U, an order of the d orbitals can distort a crystal far more than it really does."], "caution": "Some of these results are doubtful; see the notes after them.", "values": {"magnetic_order": "ferrimagnetic", "kind_of_order_is_decided_in_this_method": false, "net_moment_μB_per_formula_unit": 6.0, "magnetisation_T": 0.1, "site_moments_μB": {"Fe1": -3.45, "Fe4": -4.03, "Fe2": 4.05, "Fe3": 4.05, "F10": -0.11, "F9": -0.06, "F11": -0.03, "F7": 0.1, "F5": 0.1, "F14": 0.07, "F13": 0.07, "F4": 0.08, "F2": 0.08, "F1": 0.08, "F3": 0.08, "F8": 0.1, "F6": 0.09, "F17": -0.09, "F16": -0.09}, "with_spin_orbit": {"sizes_of_spin_moments_μB": {"Fe": {"from": 3.45, "to": 4.05}}, "net_spin_moment_μB_per_formula_unit": 6.0}, "without_it_on_the_same_k_points": {"sizes_of_spin_moments_μB": {"Fe": {"from": 3.45, "to": 4.05}}, "net_spin_moment_μB_per_formula_unit": 6.0}, "list_of_orders": [{"order": "the ground state's order (spins opposed in all of the Fe3–Fe4 pairs at 3.65 Å, all of the Fe2–Fe4 pairs at 3.65 Å, all of the Fe1–Fe3 pairs at 3.84 Å, all of the Fe1–Fe2 pairs at 3.86 Å, none of the Fe3–Fe3 pairs at 4.96 Å and none of the Fe2–Fe3 pairs at 5.11 Å)", "energy_meV_per_magnetic_atom": -29}, {"order": "spins opposed in all of the Fe3–Fe4 pairs at 3.65 Å, all of the Fe2–Fe4 pairs at 3.65 Å, all of the Fe1–Fe3 pairs at 3.84 Å, all of the Fe1–Fe2 pairs at 3.86 Å, none of the Fe3–Fe3 pairs at 4.96 Å and all of the Fe2–Fe3 pairs at 5.11 Å", "energy_meV_per_magnetic_atom": -29}, {"order": "spins opposed in all of the Fe3–Fe4 pairs at 3.65 Å, all of the Fe2–Fe4 pairs at 3.65 Å, all of the Fe1–Fe3 pairs at 3.84 Å, all of the Fe1–Fe2 pairs at 3.86 Å, all of the Fe3–Fe3 pairs at 4.96 Å and none of the Fe2–Fe3 pairs at 5.11 Å", "energy_meV_per_magnetic_atom": -29}, {"order": "parallel spins", "energy_meV_per_magnetic_atom": 0}]}, "structure": {"cell": {"a": 7.637, "b": 9.897, "c": 9.918, "alpha": 69.02, "beta": 79.93, "gamma": 79.88}, "sites": [["Pb", "1a", 0, 0, 0], ["Pb", "2i", 0.0962, 0.7389, 0.7423], ["Pb", "2i", 0.2934, 0.1613, 0.5448], ["Pb", "2i", 0.2982, 0.548, 0.1597], ["Fe", "1h", 0.5, 0.5, 0.5], ["Fe", "2i", 0.1984, 0.8639, 0.3505], ["Fe", "2i", 0.1994, 0.3544, 0.8619], ["Fe", "2i", 0.4648, 0.1663, 0.1642], ["F", "2i", 0.0026, 0.0088, 0.2605], ["F", "2i", 0.0114, 0.4925, 0.7583], ["F", "2i", 0.018, 0.2532, 0.0137], ["F", "2i", 0.0202, 0.7542, 0.4952], ["F", "2i", 0.1834, 0.7784, 0.2089], ["F", "2i", 0.1901, 0.489, 0.9639], ["F", "2i", 0.1953, 0.2097, 0.7782], ["F", "2i", 0.1957, 0.9657, 0.4827], ["F", "2i", 0.2279, 0.2505, 0.2469], ["F", "2i", 0.2979, 0.897, 0.9], ["F", "2i", 0.3202, 0.428, 0.4221], ["F", "2i", 0.3734, 0.9832, 0.2105], ["F", "2i", 0.3742, 0.4581, 0.7136], ["F", "2i", 0.3898, 0.7221, 0.4383], ["F", "2i", 0.3937, 0.2321, 0.9704], ["F", "2i", 0.4628, 0.6443, 0.8796], ["F", "2i", 0.4674, 0.8934, 0.6432]], "relaxed_in": "r²SCAN+U (U = 2.5 eV on Fe)", "starting_structure": "a measured one from the Crystallography Open Database"}, "ground_state": {"method": "r²SCAN+U", "program": "dft", "energy_above_hull_meV_per_atom": 4}, "notes_on_the_results": {"notes": ["By their coarse meshes of k-points, the list's energies can be several meV off.", "The crystal's relaxation began in space group C2/m with 48 atoms in the primitive cell, and didn't keep that symmetry.", "The magnetic order is undecided, since the lowest states are too close to rank with confidence. One of them has opposed spins and no net moment, and the values are for another. Spins are opposed in all of the Fe3–Fe4 pairs at 3.66 Å and in all of the Fe2–Fe4 pairs at 3.66 Å. The pairs that F bridges at over 140° are Fe–F–Fe at 3.66 to 3.86 Å (140 to 146°), all opposed.", "This is the lowest state found from 47 collinear starts. The list's distances and energies, per Fe, are from rougher runs with fewer k-points, on the structure relaxed from parallel spins. With the two compared states relaxed and with the full k-points, this state lies 30 meV per Fe below parallel spins. The list leaves out further states, from −29 up.", "The electrons with a U may settle in several states, and this is the lowest that a search found in this cell. The orbitals with a U have less symmetry than the starting structure, and the atoms were free to follow."]}}